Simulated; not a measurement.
{"formula": "Au2TiTe3", "space_group": "C2/m", "property": "electric field gradients and quadrupole couplings", "method": {"name": "r²SCAN+rVV10", "program": "dft", "known_error": "These runs use's own PAW data, which differ from the ground state's."}, "notes": ["The gradients are for atoms at rest. Vzz is the tensor's principal value of largest size. A coupling is the size of eQVzz/h, for the isotope's tabulated quadrupole moment Q (Stone, IAEA, INDC(NDS)-0833, 2021). A site's number counts its element's sites in the structure's order.", "Spin–orbit coupling is left out, which can move the gradients at and beside Au and Te. In our tests it moved some heavy elements' by next to nothing, and Bi's in Bi₂Se₃ by over half.", "The remaining notes are on the crystal's structure and ground state.", "Without spin–orbit coupling, a narrow gap in r²SCAN+rVV10 of a compound of Sb, Te, Hg or Tl can be too wide as well as too narrow."], "structure": {"cell": {"a": 20.279, "b": 4.127, "c": 7.337, "beta": 94.14}, "sites": [["Au", "4i", 0.0457, 0, 0.1565], ["Au", "4i", 0.2947, 0, 0.5498], ["Ti", "4i", 0.3538, 0, 0.9318], ["Te", "4i", 0.0983, 0, 0.8307], ["Te", "4i", 0.2437, 0, 0.1884], ["Te", "4i", 0.4244, 0, 0.6203]], "relaxed_in": "r²SCAN+rVV10", "starting_structure": "a guess, made by putting other elements into another crystal's structure, and relaxing or resizing it with learned potentials"}, "values": {"sites": {"Au1": {"Vzz_1e21_V_per_m2": 14.5, "asymmetry": 0.37, "Vzz_axis": "at 90° to its shortest bond (to Te)", "isotope": "197Au", "quadrupole_coupling_size_MHz": 191, "highest_NQR_line_MHz": 97.7}, "Au2": {"Vzz_1e21_V_per_m2": -20.2, "asymmetry": 0.38, "Vzz_axis": "at 22° to its shortest bond (to Te)", "isotope": "197Au", "quadrupole_coupling_size_MHz": 268, "highest_NQR_line_MHz": 137}, "Ti": {"Vzz_1e21_V_per_m2": -2.4, "asymmetry": 0.34, "isotope": "49Ti", "quadrupole_coupling_size_MHz": 14.3, "highest_NQR_line_MHz": 3.03}, "Te1": {"Vzz_1e21_V_per_m2": 24.4, "asymmetry": 0.3}, "Te2": {"Vzz_1e21_V_per_m2": 19.9, "asymmetry": 0.78}, "Te3": {"Vzz_1e21_V_per_m2": -23.3, "asymmetry": 0.5}}}, "ground_state": {"method": "r²SCAN+rVV10", "program": "dft", "energy_above_hull_meV_per_atom": 67, "magnetic_order": "none"}, "notes_on_the_results": {"notes": ["By Löwdin's projections in the DFT code, Au1's d orbitals hold 9.69 electrons, and dxy + dx²−y² − (dxz + dyz)/2 − dz² is +0.02, with z along the axis of Vzz; Au2's d orbitals hold 9.75 electrons, and dxy + dx²−y² − (dxz + dyz)/2 − dz² is +0.05, with z along the axis of Vzz. These counts move charge from anions to cations, so they compare only between sites with like neighbours, and to about 0.03 electron. A positive imbalance makes Vzz more positive, but uneven p orbitals, which aren't counted, often outweigh it.", "The gradient at Au1 and Au2 is less sure than the known error says. Those of linear gold(I) were 11 to 38% too small, and those of square-planar gold(III) up to 1.9 mm/s off, most of all where the measured one is near zero."]}, "run_times": {"this_property": ["r²SCAN+rVV10 single point with electric field gradients (12 atoms, 135 k-points): 54 s on 4 vCPUs (Intel Xeon).", "r²SCAN+rVV10 single point (12 atoms, 135 k-points): 15 s on 16 vCPUs (AMD EPYC).", "Together these used 7.6 vCPU-minutes."]}}